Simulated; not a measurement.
{"formula": "LaZnAsO", "space_group": "P4/nmm", "property": "phonon spectrum", "method": {"name": "harmonic phonons by finite displacements in r²SCAN", "program": "The DFT code for the forces and phonopy 4.13 for the interpolation, with our own scripts for the force constants and sums", "known_error": "In our tests of r²SCAN on insulators without moments, the highest optical frequency at Γ, without any longitudinal shift, was typically 1.3% from the measured one (91 crystals) and the entropy at 298 K 1.2% (62), with nine in ten within about 6 and 4%, but one soft polar mode was 30% too low."}, "notes": ["The force constants are from frozen waves at 7 distinct wavevectors, on a superlattice that is at least 11 Å across.", "The LO–TO splitting is from Born charges and ε∞ found by perturbation theory with r²SCAN.", "The optical frequencies at Γ are without the shift of the longitudinal modes.", "The sums over the modes are given whether or not the crystal survives to each temperature, and leave out anharmonicity and thermal expansion.", "An instability between the calculated wavevectors could be missed, as could a weak one to a uniform strain.", "The Debye temperature is that of a Debye spectrum with the same mean frequency, and can lie far from the usual one, which rests on the sound waves.", "The dispersion's lines are in the reciprocal axes of the conventional cell, and run from Γ up to the wave that doubles the primitive cell. A point with * is interpolated, which is least sure for the lowest branches, and can make a real mode imaginary. At ζ = 0 the longitudinal modes have their shift for that direction."], "structure": {"origin_choice": 2, "cell": {"a": 4.09, "c": 9.109}, "sites": [["La", "2c", 0.25, 0.25, 0.3662], ["Zn", "2a", 0.75, 0.25, 0], ["As", "2c", 0.25, 0.25, 0.8314], ["O", "2b", 0.75, 0.25, 0.5]], "relaxed_in": "r²SCAN", "starting_structure": "a calculated one from the Materials Project"}, "values": {"has_imaginary_modes": false, "highest_frequency_cm-1": 531, "optical_frequencies_at_gamma_cm-1": [60, 60, 85, 88, 88, 120, 120, 126, 148, 148, 179, 179, 181, 198, 217, 296, 296, 297, 426, 426, 428], "highest_longitudinal_frequency_at_gamma_cm-1": 531, "frequencies_at_zone_boundary_cm-1": {"Z": [35, 35, 44, 44, 66, 70, 94, 94, 118, 118, 126, 148, 148, 179, 179, 191, 193, 237, 296, 297, 297, 426, 426, 531], "X": [74, 74, 74, 74, 95, 95, 100, 100, 128, 128, 165, 165, 173, 173, 191, 191, 205, 205, 323, 323, 365, 365, 453, 453], "R": [74, 74, 79, 79, 86, 86, 100, 100, 127, 127, 165, 165, 180, 180, 188, 188, 204, 204, 319, 319, 365, 365, 457, 457], "M": [78, 78, 104, 104, 115, 115, 116, 116, 128, 128, 176, 176, 178, 178, 204, 204, 209, 209, 275, 275, 284, 284, 519, 519], "A": [78, 78, 104, 104, 115, 115, 117, 117, 126, 126, 177, 177, 178, 178, 203, 203, 210, 210, 275, 275, 284, 284, 516, 516]}, "dispersion_cm-1": {"(ζ, 0, 0)": {"ζ = 0": [0, 0, 0, 60, 63, 85, 88, 88, 120, 120, 126, 148, 179, 179, 179, 181, 198, 217, 296, 297, 384, 426, 426, 428], "ζ = 1/8*": [24, 27, 47, 64, 69, 81, 90, 102, 118, 124, 131, 150, 179, 179, 181, 182, 194, 214, 297, 301, 395, 400, 421, 444], "ζ = 1/4*": [48, 51, 76, 76, 76, 86, 92, 113, 121, 123, 154, 154, 177, 179, 180, 186, 194, 209, 300, 316, 368, 409, 418, 456], "ζ = 3/8*": [62, 72, 77, 77, 86, 89, 101, 107, 126, 127, 158, 170, 172, 173, 186, 189, 202, 206, 309, 339, 342, 390, 438, 459], "ζ = 1/2": [74, 74, 74, 74, 95, 95, 100, 100, 128, 128, 165, 165, 173, 173, 191, 191, 205, 205, 323, 323, 365, 365, 453, 453]}, "(ζ, ζ, 0)": {"ζ = 0": [0, 0, 0, 60, 63, 85, 88, 88, 120, 120, 126, 148, 179, 179, 179, 181, 198, 217, 296, 297, 384, 426, 426, 428], "ζ = 1/8*": [33, 41, 60, 68, 78, 78, 101, 105, 121, 125, 134, 153, 178, 180, 181, 185, 192, 212, 288, 301, 388, 409, 414, 456], "ζ = 1/4*": [66, 71, 72, 83, 93, 108, 112, 113, 118, 131, 163, 164, 174, 178, 179, 187, 200, 209, 279, 298, 348, 363, 466, 486], "ζ = 3/8*": [75, 78, 94, 103, 108, 109, 109, 121, 126, 128, 172, 174, 178, 178, 192, 198, 207, 209, 274, 290, 305, 308, 505, 509], "ζ = 1/2": [78, 78, 104, 104, 115, 115, 116, 116, 128, 128, 176, 176, 178, 178, 204, 204, 209, 209, 275, 275, 284, 284, 519, 519]}, "(0, 0, ζ)": {"ζ = 0": [0, 0, 0, 60, 60, 88, 88, 104, 120, 120, 126, 148, 148, 179, 179, 181, 198, 237, 296, 296, 297, 426, 426, 531], "ζ = 1/8*": [10, 10, 18, 58, 58, 89, 89, 101, 120, 120, 126, 148, 148, 179, 179, 182, 198, 237, 296, 296, 297, 426, 426, 531], "ζ = 1/4*": [20, 20, 36, 54, 54, 91, 91, 94, 119, 119, 126, 148, 148, 179, 179, 185, 197, 237, 296, 296, 297, 426, 426, 531], "ζ = 3/8*": [29, 29, 48, 48, 52, 82, 93, 93, 118, 118, 126, 148, 148, 179, 179, 188, 195, 237, 296, 297, 297, 426, 426, 531], "ζ = 1/2": [35, 35, 44, 44, 66, 70, 94, 94, 118, 118, 126, 148, 148, 179, 179, 191, 193, 237, 296, 297, 297, 426, 426, 531]}}, "density_of_states": {"bin_width_cm-1": 40, "percent_of_modes": [1, 13, 21, 10, 24, 7, 1, 8, 4, 3, 2, 4, 3, 0]}, "mean_frequency_cm-1": 194, "mean_frequency_by_element_cm-1": {"La": 131, "Zn": 129, "As": 150, "O": 365}, "debye_temperature_of_the_mean_frequency_K": 372, "widest_gap_cm-1": 37, "branch_groups": [{"branches": 18, "range_cm-1": [0, 237], "kinetic_energy_percent": {"Zn": 33, "As": 33, "La": 32}}, {"branches": 6, "range_cm-1": [274, 531], "kinetic_energy_percent": {"O": 97}}], "zero_point_energy_meV_per_atom": 36.0, "vibrational_free_energy_meV_per_atom": {"50 K": 36, "100 K": 32, "200 K": 13, "298 K": -15, "600 K": -145, "1000 K": -375}, "vibrational_entropy_J_per_K_mol_atoms": {"50 K": 3.5, "100 K": 11.0, "200 K": 23.5, "298 K": 32.2, "600 K": 48.8, "1000 K": 61.3}, "isochoric_heat_capacity_J_per_K_mol_atoms": {"50 K": 7.2, "100 K": 14.7, "200 K": 20.7, "298 K": 22.8, "600 K": 24.3, "1000 K": 24.7}, "isochoric_specific_heat_at_298_K_J_per_g_K": 0.308, "mean_on_site_force_constant_N_per_m": {"La": 172, "Zn": 73, "As": 111, "O": 133}, "rms_displacement_along_one_axis_at_298_K_Å": {"La": 0.077, "Zn": 0.106, "As": 0.09, "O": 0.085}, "rms_displacement_along_one_axis_at_0_K_Å": {"La": 0.034, "Zn": 0.048, "As": 0.042, "O": 0.057}, "rms_displacement_by_axis_at_298_K_Å": {"La": {"c": 0.083, "perpendicular to c": 0.074}, "Zn": {"c": 0.113, "perpendicular to c": 0.102}, "As": {"c": 0.091, "perpendicular to c": 0.09}, "O": {"c": 0.096, "perpendicular to c": 0.079}}}, "ground_state": {"method": "r²SCAN", "program": "dft", "energy_above_hull_meV_per_atom": 0, "magnetic_order": "none"}, "notes_on_the_results": {"notes": ["The zone's boundary is listed only where a wave doubles the cell. The softest mode there has 84% of its kinetic energy on La, and moves the atoms mostly perpendicular to c.", "The remaining notes are on the crystal's structure and ground state.", "At its size, the gap in r²SCAN is typically 20 to 40% too narrow, by our tests, and can be under half the real one."]}, "run_times": {"this_property": ["r²SCAN single point (8 atoms, 512 k-points): 21 s on 4 vCPUs (AMD EPYC).", "r²SCAN single point, 30 runs: from 19 s (8 atoms, 512 k-points) to 2.2 min (32 atoms, 128 k-points) on 16 vCPUs (AMD EPYC), summing to 27 min.", "r²SCAN DFPT permittivity and Born charges with their ground state (8 atoms, 144 k-points, 1,152-point k-mesh for the density and further k-points of its own for the field's response): 2.0 min on 4 vCPUs (Intel Xeon 6975P-C).", "phonopy, phonon spectrum and thermal properties from given force constants (8 atoms): 2 s on 4 vCPUs (AMD EPYC).", "phonopy, phonon density of states from given force constants (8 atoms): 2 s on 4 vCPUs (AMD EPYC).", "phonopy, phonon dispersion from given force constants (8 atoms): 2 s on 4 vCPUs (AMD EPYC).", "Together these used 7.5 vCPU-hours."]}}